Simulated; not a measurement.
{"formula": "TiVRu2", "space_group": "Fm-3m", "property": "relaxed structure and formation energy", "method": {"name": "r²SCAN", "program": "dft", "known_error": "On magnetic metals in our tests, it missed measured formation enthalpies by 0.08 eV per atom and volumes by 2% on average. Its competing phases and elements may have used any of our builds. Put on one zero, their energies agreed within 0.13 meV per atom in nine of ten, but about one magnetic run in fifty ended in another state."}, "notes": ["A learned potential took the relaxation's first steps, and DFT finished it. No distortion of lower symmetry was looked for, except any that an order of spins or orbitals brings, so the crystal may be unstable against one.", "The hull is built from a list of measured and predicted phases of these elements, in the same method. Most of those were relaxed by a learned potential and then loosely by DFT, which in a few left the potential's cell as it was.", "In our tests the cohesive energies of 22 transition metals missed by 0.4 eV per atom on average, and a compound carries its elements' errors in proportion.", "The states at the Fermi level are averaged over about 0.1 eV.", "The formation energy is relative to ω-Ti (lower in r²SCAN than its usual form), bcc V and hcp Ru.", "Our list of phases has no other structure of this formula, so none was compared.", "The relaxed crystal is itself among the listed phases, one from the Materials Project.", "r²SCAN can give a metal moments that are too large, or that the real one lacks, and can choose the wrong order."], "caution": "Some of these results are doubtful; see the notes after them.", "values": {"formation_energy_eV_per_atom": -0.546, "energy_above_hull_meV_per_atom": 38, "cohesive_energy_eV_per_atom": 6.03, "band_gap_eV": 0.0, "states_at_fermi_level_per_eV_per_atom": 0.72, "unenhanced_sommerfeld_coefficient_mJ_per_K2_per_mol_of_atoms": 1.69, "density_g_per_cm3": 9.0, "volume_Å3_per_atom": 13.88, "magnetic_order": "antiferromagnetic", "kind_of_order_is_decided_in_this_method": true, "net_moment_μB_per_formula_unit": 0.0, "dimensions_of_bonding": 3, "is_polar": false, "nearest_neighbours_Å": {"Ti–Ru": 2.62, "V–Ru": 2.62}, "neighbours": {"Ti": "8 Ru at 2.62 Å and 6 V at 3.03 Å", "V": "8 Ru at 2.62 Å and 6 Ti at 3.03 Å", "Ru": "4 Ti at 2.62 Å, 4 V at 2.62 Å and 6 Ru at 3.03 Å"}, "lowest_mixture_of_other_formulas": [{"formula": "TiRu", "space_group": "Pm-3m", "share_of_atoms": 0.5, "formation_energy_eV_per_atom": -0.839, "structure_is_from": "the Materials Project"}, {"formula": "V5Ru3", "space_group": "Cmmm", "share_of_atoms": 0.25, "formation_energy_eV_per_atom": -0.367, "structure_is_from": "Alexandria"}, {"formula": "V3Ru5", "space_group": "Pbam", "share_of_atoms": 0.25, "formation_energy_eV_per_atom": -0.29, "structure_is_by_analogy": true}], "energy_above_that_mixture_meV_per_atom": 38}, "structure": {"cell": {"a": 6.056}, "sites": [["Ti", "4a", 0, 0, 0], ["V", "4b", 0.5, 0.5, 0.5], ["Ru", "8c", 0.25, 0.25, 0.25]], "relaxed_in": "r²SCAN", "before_relaxation": {"source": "a calculated one from the Materials Project", "space_group": "Fm-3m", "cell": {"a": 6.06}, "sites": [["Ti", "4a", 0, 0, 0], ["V", "4b", 0.5, 0.5, 0.5], ["Ru", "8c", 0.25, 0.25, 0.25]]}}, "notes_on_the_results": {"notes": ["In its magnetic order, a distortion strains the crystal by up to 0.4%, which is averaged out in the structure that is given."]}, "run_times": {"relaxation_and_ground_state": ["r²SCAN single point, 9 runs: from 6 s (4 atoms, 9×9×9 k-mesh, light settings) to 26 s (8 atoms, 512 k-points, spin-polarised, light settings) on 4 vCPUs, summing to 1.9 min.", "r²SCAN single point, 4 runs (spin-polarised): from 10 s (16 atoms, 256 k-points, light settings) to 24 s (8 atoms, 2,048 k-points) on 16 vCPUs (AMD EPYC), summing to 72 s.", "r²SCAN relaxation, 2 runs (4 atoms, 9×9×9 k-mesh, spin-polarised, 4 steps): 7 to 8 s each on 4 vCPUs (AMD EPYC).", "r²SCAN relaxation, 2 runs (spin-polarised, 4 steps): 6 s (8 atoms, 360 k-points) and 10 s (4 atoms, 16×16×16 k-mesh) on 16 vCPUs (AMD EPYC).", "r²SCAN single point with band energies (8 atoms, 2,048 k-points, bands at 193 k-points, spin-polarised): 28 s on 16 vCPUs (AMD EPYC).", "Together these used 39 vCPU-minutes."]}}